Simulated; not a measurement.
{"formula": "WO2(TeO3)", "space_group": "Cc", "property": "refractive index and optical absorption", "method": {"name": "r²SCAN by independent particles, moved to HSE06's gap, without excitons, local fields, phonons or spin–orbit coupling", "program": "dft", "known_error": "In our tests on 54 crystals with direct gaps over 1.2 eV, it missed the refractive index measured below the gap by 3% on average, while Abbe numbers were about a quarter too high, and absorption near the edge was often only half the measured."}, "notes": ["If p, d or f levels of W and Te form a band edge, spin–orbit coupling mixes them, which can brighten a weak or forbidden transition, though not one that parity forbids, and can shrink the spread between polarisations.", "The onsets share the error of HSE06's gap. In our tests on 25 oxides of early transition metals to which it gave 2 to 4 eV, HSE06 missed the measured gap, mostly an edge of absorption, by 0.4 eV on average, and was usually too wide.", "The remaining notes are on the crystal's structure and ground state.", "The gap in r²SCAN is typically 20 to 30% too narrow, by our tests."], "values": {"refractive_index_at_long_wavelengths": 2.23, "electronic_permittivity": 4.96, "refractive_index_at_589_nm": 2.32, "refractive_index_at_589_nm_by_polarisation": {"along b": 2.18, "at 10° from c": 2.31, "nearly perpendicular to the bc plane": 2.46}, "birefringence_at_long_wavelengths": 0.246, "birefringence_at_589_nm": 0.277, "abbe_number": 18, "onset_of_direct_absorption_at_1_per_μm_eV": 3.75, "onset_above_band_gap_eV": 0.15, "onset_of_direct_absorption_at_10_per_μm_eV": 4.45, "direct_absorption_at_589_nm_per_μm": 0, "efficiency_of_an_ideal_solar_cell_0.5_μm_thick_by_direct_absorption_percent": 0.4}, "structure": {"cell": {"a": 8.432, "b": 6.628, "c": 7.568, "beta": 110.94}, "sites": [["W", "4a", 0, 0.0067, 0], ["Te", "4a", 0.0165, 0.4672, 0.7432], ["O", "4a", 0.0249, 0.2836, 0.5506], ["O", "4a", 0.2176, 0.0424, 0.0532], ["O", "4a", 0.2494, 0.446, 0.8841], ["O", "4a", 0.4468, 0.2216, 0.3912], ["O", "4a", 0.4859, 0.4298, 0.7228]], "relaxed_in": "r²SCAN", "starting_structure": "a calculated one from the Alexandria database"}, "ground_state": {"method": "r²SCAN", "program": "dft", "energy_above_hull_meV_per_atom": 47, "magnetic_order": "none"}, "notes_on_the_results": {"notes": ["Every transition is moved up by 0.87 eV, which makes the least direct gap 3.70 eV, as in HSE06. The band gap in HSE06 is 3.60 eV, and without phonons nothing is absorbed between the two.", "The transition across r²SCAN's least direct gap, at Γ, is weak: its Kane energy 2|p|²/m is 0.17 eV, as a mean over polarisations. The first transition at that point whose mean Kane energy is 1 eV or more lies 0.75 eV higher.", "Some polarisation reaches 1 per μm at 3.72 eV, and at 3.92 eV all of them do, a spread of 0.19 eV. The first polarisation lies at 14° from c and the last nearly perpendicular to the bc plane, 85° apart.", "Up to 11 eV, the mean ε₂, smoothed, has a peak of 8.3 at 5.6 eV."]}, "run_times": {"this_property": ["HSE06 single point with band energies (14 atoms, 48 k-points, bands at 4 k-points): 39 s on 16 vCPUs (AMD EPYC).", "r²SCAN single point with independent-particle optics, 2 runs (14 atoms, 96 k-points): 27 s (1 k-point for the optics, 33 empty bands) and 9.9 min (53 empty bands) on 4 vCPUs (AMD EPYC).", "Together these used 52 vCPU-minutes."]}}